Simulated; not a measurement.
{"formula": "Sr2AcCoO5", "space_group": "I4/mcm", "property": "refractive index and optical absorption", "method": {"name": "r²SCAN+U by independent particles, moved to HSE06's gap, without excitons, local fields, phonons or spin–orbit coupling", "program": "dft", "known_error": "We have no test on magnets, and in our tests on 54 other crystals with direct gaps over 1.2 eV, it missed the refractive index measured below the gap by 3% on average."}, "notes": ["In a magnet one shift for all transitions is crude, and those within an ion's own shell, which colour many such crystals, are missing.", "The onsets share the error of HSE06's gap. In our tests on 44 magnetic insulators of 3d metals, HSE06 missed the measured gap, mostly an edge of absorption, by 0.7 eV on average, and was usually too wide.", "The remaining notes are on the crystal's structure and ground state.", "In our tests on oxides, the gap in r²SCAN with a U missed measured ones by 0.5 eV on average, and was about as often too wide as too narrow.", "r²SCAN+U can choose the wrong magnetic order, or give one to a crystal that really has none."], "caution": "Some of these results are doubtful; see the notes after them.", "values": {"refractive_index_at_long_wavelengths": 2.01, "electronic_permittivity": 4.02, "refractive_index_at_589_nm": 2.07, "refractive_index_at_589_nm_by_polarisation": {"across c": 2.06, "along c": 2.07}, "birefringence_at_long_wavelengths": 0.014, "birefringence_at_589_nm": 0.01, "abbe_number": null, "onset_of_direct_absorption_at_1_per_μm_eV": 3.26, "onset_above_band_gap_eV": 0.56, "onset_of_direct_absorption_at_10_per_μm_eV": 3.57, "direct_absorption_at_589_nm_per_μm": 0, "efficiency_of_an_ideal_solar_cell_0.5_μm_thick_by_direct_absorption_percent": 3.8}, "structure": {"cell": {"a": 6.782, "c": 11.47}, "sites": [["Sr", "8h", 0.17, 0.67, 0], ["Co", "4b", 0, 0.5, 0.25], ["Ac", "4a", 0, 0, 0.25], ["O", "4c", 0, 0, 0], ["O", "16l", 0.1501, 0.6501, 0.3501]], "relaxed_in": "r²SCAN+U (U = 2.3 eV on Co)", "starting_structure": "a calculated one from the Alexandria database"}, "ground_state": {"method": "r²SCAN+U", "program": "dft", "energy_above_hull_meV_per_atom": 35, "magnetic_order": "antiferromagnetic"}, "notes_on_the_results": {"notes": ["Every transition is moved up by 1.30 eV, which makes the least direct gap 2.70 eV, as in HSE06. That is also its band gap.", "The transition across r²SCAN+U's least direct gap is forbidden or nearly so: its Kane energy 2|p|²/m is under 0.01 eV. No transition at that point up to 3.0 eV higher has a mean Kane energy of 1 eV.", "Direct absorption that is under 1 per μm, but can still matter in a thick piece, begins at the least direct gap of 2.70 eV.", "Some polarisation reaches 1 per μm at 3.21 eV, and at 3.29 eV all of them do, a spread of 0.08 eV. By axis, it is first reached at 3.29 eV across c and 3.21 eV along c.", "Up to 10 eV, the mean ε₂, smoothed by 0.1 eV, has peaks of 1.2 at 3.7 eV, 1.6 at 4.4 eV, 1.6 at 5.8 eV and 3.7 at 7.7 eV.", "The mean index rises by 0.0543 from 656 to 486 nm, for an Abbe number of 19.6, which doesn't count, since the crystal absorbs at or near those wavelengths.", "Sunlight (AM1.5G) offers 4.0 mA/cm² above the band gap of 2.70 eV, of which a film 500 nm thick on a mirror, with no reflection at its front, absorbs 1.7. With only the radiative loss of a perfect absorber with that gap, a film's efficiency would be 3.8%.", "The order of its spins splits polarisations that the given structure makes alike, so the spread of the onsets is unsure, and the birefringence may owe something to that order."]}, "run_times": {"this_property": ["HSE06 single point (36 atoms, 8 k-points, spin-polarised): 43 s on 32 vCPUs (Intel Xeon).", "r²SCAN+U single point with independent-particle optics, 2 runs (36 atoms, 72 k-points, spin-polarised): 1.8 min (1 k-point for the optics, 155 empty bands) and 53 min (219 empty bands, k·p interpolation between the k-points) on 16 vCPUs (Intel Xeon).", "Together these used 15 vCPU-hours."]}}